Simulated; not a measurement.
{"formula": "Tl3BiCl6", "space_group": "P4_2/m", "property": "effective masses", "method": {"name": "r²SCAN+rVV10 without spin–orbit coupling or phonons, as the bare bands' conductivity masses, averaged over each edge's carriers at 300 K", "program": "The DFT code and BoltzTraP2 26.3.1", "known_error": "Without spin–orbit coupling, masses in compounds of Tl, Pb, Bi, Po or At can be far off, and in our tests on two lead chalcogenides were about four times the measured ones or more."}, "notes": ["A carrier's mass is the harmonic mean over directions.", "The distance to the next band is the least at one k-point, among the states within 0.1 eV of the edge.", "Spin–orbit coupling on its heavy atoms can change the masses markedly.", "The remaining notes are on the crystal's structure and ground state.", "Without spin–orbit coupling, the gap in r²SCAN+rVV10 of a compound of Pb, Bi or Po can be far wider than the real one, as it is in PbTe and Bi₂Te₃.", "With spin–orbit coupling a gap in r²SCAN+rVV10 is usually too narrow, so it needn't be nearer the real one than the gap without."], "values": {"electron_mass_mₑ": 0.55, "electron_masses_by_direction_mₑ": {"in the ab plane": 0.75, "along c": 0.35}, "electron_density_of_states_mass_mₑ": 0.56, "effective_density_of_conduction_states_at_300_K_per_cm3": 1e+19, "conduction_bottom_at": "Γ", "distance_to_the_next_conduction_band_eV": 0.37, "hole_mass_mₑ": 0.99, "hole_masses_by_direction_mₑ": {"in the ab plane": 0.79, "along c": 2.0}, "hole_density_of_states_mass_mₑ": 1.6, "effective_density_of_valence_states_at_300_K_per_cm3": 5.1e+19, "valence_top_at": "X", "distance_to_the_next_valence_band_eV": 0.27}, "structure": {"cell": {"a": 8.875, "c": 7.368}, "sites": [["Tl", "2a", 0, 0, 0], ["Tl", "4j", 0.4166, 0.2327, 0], ["Bi", "2c", 0, 0.5, 0], ["Cl", "4j", 0.2982, 0.5659, 0], ["Cl", "8k", 0.0676, 0.294, 0.2573]], "relaxed_in": "r²SCAN+rVV10", "starting_structure": "a calculated one from the Materials Project"}, "ground_state": {"method": "r²SCAN+rVV10", "program": "dft", "energy_above_hull_meV_per_atom": 11, "magnetic_order": "none"}, "run_times": {"this_property": ["r²SCAN+rVV10 single point with band energies, 6 runs (20 atoms, 3×3×3 k-mesh): from 6 s (bands at 23 k-points) to 59 s (bands at 245 k-points) on 16 vCPUs (AMD EPYC), summing to 3.0 min.", "BoltzTraP2, band interpolation and Boltzmann transport (20 atoms, 6 bands, 388 irreducible k-points): 8 s on 4 vCPUs (AMD EPYC).", "Together these used 49 vCPU-minutes."]}}